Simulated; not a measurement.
{"formula": "ZnGa2Te2Se2", "space_group": "C2", "property": "band gap under pressure", "method": {"name": "r²SCAN+rVV10, from cells of slightly less and more volume with the shape and atoms relaxed, at 0 K", "program": "dft", "known_error": "In our tests of r²SCAN on nine mostly stiff crystals without moments, the gap's dE/d ln V was on average 1.0 eV from the measured one and its dE/dP 7 meV per GPa, though a soft crystal's error per GPa can be many times that."}, "notes": ["The slopes leave out spin–orbit coupling, which can change them.", "The remaining notes are on the crystal's structure and ground state.", "The gap in r²SCAN+rVV10 is typically 20 to 30% too narrow, by our tests.", "With spin–orbit coupling a gap in r²SCAN+rVV10 is usually too narrow, so it needn't be nearer the real one than the gap without."], "caution": "Some of these results are doubtful; see the notes after them.", "values": {"gap_slope_with_pressure_meV_per_GPa": 5.2, "gap_slope_with_log_volume_eV": -0.22, "least_direct_gap_slope_with_log_volume_eV": null, "hydrostatic_bulk_modulus_GPa": 41.8}, "structure": {"cell": {"a": 8.067, "b": 11.244, "c": 5.777, "beta": 133.87}, "sites": [["Zn", "2a", 0, 0, 0], ["Ga", "2a", 0, 0.5021, 0], ["Ga", "2b", 0, 0.266, 0.5], ["Te", "4c", 0.2274, 0.6418, 0.4989], ["Se", "4c", 0.2484, 0.375, 0.0052]], "relaxed_in": "r²SCAN+rVV10", "starting_structure": "a calculated one, made by putting other elements into a structure from the Materials Project or the Crystallography Open Database and relaxing it with the learned potential PET-OMat"}, "ground_state": {"method": "r²SCAN+rVV10", "program": "dft", "energy_above_hull_meV_per_atom": 20, "band_gap_eV": 1.27, "band_gap_with_spin_orbit_eV": 1.14, "magnetic_order": "none"}, "notes_on_the_results": {"notes": ["With 2% less and more volume (steps of 0.02 in ln V), and the shape and atoms relaxed, the pressure changes by +0.87 and −0.80 GPa, which is a bulk modulus of 41.8 GPa. Each 1% of volume changes a by 0.28%, b by 0.33% and c by 0.32%, and the angles too.", "The r²SCAN+rVV10 gap changes by +3 meV when squeezed and by −6 meV when stretched, so dE/d ln V is −0.22 eV and dE/dP is 5.2 meV per GPa. The two sides differ, so that slope is rough.", "The least direct gap changes by +36 meV when squeezed and by −44 meV when stretched. Those make no single slope. The squeezed side alone gives a dE/d ln V of −1.79 eV and the stretched side −2.22, and neither counts as a result.", "A slope of under 1 eV in the volume is within the method's error, so even its sign is unsure."]}, "run_times": {"this_property": ["r²SCAN+rVV10 relaxation in a fixed cell, 9 runs (7 atoms, 200 k-points): from 11 s (1 step) to 29 s (5 steps) on 16 vCPUs (AMD EPYC), summing to 2.8 min.", "r²SCAN+rVV10 single point with band energies, 3 runs (7 atoms, 48 k-points, bands at 51 k-points): 15 to 18 s each on 4 vCPUs (AMD EPYC), summing to 49 s.", "Together these used 48 vCPU-minutes."]}}